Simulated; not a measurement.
{"formula": "Tl2HgSnBr4", "space_group": "C2/m", "property": "band gap", "method": {"name": "HSE06, without phonons or spin–orbit coupling, but for the values that name the coupling", "program": "dft", "known_error": "In our tests on ten halides of Tl or Pb, HSE06 without spin–orbit coupling missed the measured gap by 0.3 eV on average, either way."}, "notes": ["The change that spin–orbit coupling makes to the gap is from HSE06 made self-consistent with it.", "If this is a halide perovskite, its gap with the coupling is far too narrow: in our tests by 0.5 eV with germanium, and in static cubic cells by 1.1 to 2.1 with tin and 1.5 with lead.", "Coordinates of k are in the reciprocal axes of the conventional cell."], "structure": {"cell": {"a": 13.155, "b": 4.492, "c": 9.346, "beta": 111.35}, "sites": [["Tl", "4i", 0.3128, 0, 0.8002], ["Hg", "2a", 0, 0, 0], ["Sn", "2d", 0, 0.5, 0.5], ["Br", "4i", 0.1266, 0, 0.4334], ["Br", "4i", 0.3525, 0, 0.176]], "relaxed_in": "r²SCAN+rVV10", "starting_structure": "a calculated one from the Alexandria database"}, "values": {"band_gap_eV": 2.06, "gap_type": "indirect", "valence_top_at": "Γ", "conduction_bottom_at": "zone-boundary point k = (0.5, 0.5, −0.5)", "least_direct_gap_eV": 2.18, "least_direct_gap_at": "zone-boundary point k = (0.5, 0.5, −0.5)", "band_gap_with_spin_orbit_eV": 1.91, "least_direct_gap_with_spin_orbit_eV": 2.02}, "ground_state": {"method": "r²SCAN+rVV10", "program": "dft", "energy_above_hull_meV_per_atom": 43, "band_gap_eV": 1.83, "band_gap_with_spin_orbit_eV": 1.67, "magnetic_order": "none"}, "run_times": {"this_property": ["HSE06 single point with band energies, 2 runs (8 atoms): 5 s (20 k-points, bands at 1 k-point) and 7 s (36 k-points, bands at 5 k-points) on 16 vCPUs (AMD EPYC).", "HSE06+SOC single point with band energies (8 atoms, 20 k-points, bands at 1 k-point): 25 s on 16 vCPUs (AMD EPYC).", "Together these used 9.9 vCPU-minutes."]}}